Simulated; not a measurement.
{"formula": "Li4PbPdO6", "space_group": "C2", "property": "electric field gradients and quadrupole couplings", "method": {"name": "r²SCAN", "program": "dft", "known_error": "In our tests on 74 crystals, 83 quadrupole couplings of various elements lay typically 10% from the measured ones, and within 25% four times in five, though small ones can be far off."}, "notes": ["The gradients are for atoms at rest. Vzz is the tensor's principal value of largest size. A coupling is the size of eQVzz/h, for the isotope's tabulated quadrupole moment Q (Stone, IAEA, INDC(NDS)-0833, 2021). A site's number counts its element's sites in the structure's order.", "Spin–orbit coupling is left out, which can move the gradients at and beside Pb. In our tests it moved some heavy elements' by next to nothing, and Bi's in Bi₂Se₃ by over half.", "We haven't compared a gradient at Pb with measurement, so the known error doesn't cover it.", "The remaining notes are on the crystal's structure and ground state.", "In our tests on compounds of Rh, Ir, Pd, Pt or Au with oxygen or a halogen, the gap in r²SCAN was typically 30 to 50% narrower than HSE06's, which may itself be too wide."], "caution": "Some of these results are doubtful; see the notes after them.", "values": {"sites": {"Li1": {"Vzz_1e21_V_per_m2": -0.155, "asymmetry": 0.48, "Vzz_axis": "at 83° to its shortest bond (to O)", "isotope": "7Li", "quadrupole_coupling_size_MHz": 0.15, "highest_NQR_line_MHz": 0.078}, "Li2": {"Vzz_1e21_V_per_m2": -0.116, "asymmetry": 0.51, "Vzz_axis": "towards a neighbouring O", "isotope": "7Li", "quadrupole_coupling_size_MHz": 0.112, "highest_NQR_line_MHz": 0.058}, "Li3": {"Vzz_1e21_V_per_m2": 0.117, "asymmetry": 0.52, "Vzz_axis": "at 79° to its shortest bond (to O)", "isotope": "7Li", "quadrupole_coupling_size_MHz": 0.113, "highest_NQR_line_MHz": 0.059}, "Li4": {"Vzz_1e21_V_per_m2": 0.025, "asymmetry": 0.47, "Vzz_axis": "at 57° to its shortest bond (to O)", "isotope": "7Li", "quadrupole_coupling_size_MHz": 0.024, "highest_NQR_line_MHz": 0.012}, "Pb": {"Vzz_1e21_V_per_m2": 10.8, "asymmetry": 0.19}, "Pd": {"Vzz_1e21_V_per_m2": null}, "O1": {"Vzz_1e21_V_per_m2": -10.6, "asymmetry": 0.78, "isotope": "17O", "quadrupole_coupling_size_MHz": 6.59, "highest_NQR_line_MHz": 1.81}, "O2": {"Vzz_1e21_V_per_m2": -10.0, "asymmetry": 0.82, "isotope": "17O", "quadrupole_coupling_size_MHz": 6.19, "highest_NQR_line_MHz": 1.69}, "O3": {"Vzz_1e21_V_per_m2": -10.0, "asymmetry": 0.74, "isotope": "17O", "quadrupole_coupling_size_MHz": 6.21, "highest_NQR_line_MHz": 1.72}}}, "structure": {"cell": {"a": 5.284, "b": 9.326, "c": 5.15, "beta": 108.33}, "sites": [["Li", "2a", 0, 0, 0], ["Li", "2a", 0, 0.2895, 0], ["Li", "2a", 0, 0.6174, 0], ["Li", "2b", 0, 0.4701, 0.5], ["Pb", "2b", 0, 0.805, 0.5], ["Pd", "2b", 0, 0.1357, 0.5], ["O", "4c", 0.227, 0.2878, 0.7376], ["O", "4c", 0.2384, 0.1373, 0.2637], ["O", "4c", 0.2274, 0.9818, 0.7403]], "relaxed_in": "r²SCAN", "starting_structure": "a calculated one from the Open Quantum Materials Database"}, "ground_state": {"method": "r²SCAN", "program": "dft", "energy_above_hull_meV_per_atom": 0, "magnetic_order": "none"}, "notes_on_the_results": {"notes": ["In 10²¹ V/m², Vzz comes out as −0.34 (asymmetry 0.29) at Pd. That isn't given as a value, since it's what is left of large parts that cancel, on which our codes have disagreed.", "Where the asymmetry is near 1, Vzz's sign and axis say little."]}, "run_times": {"this_property": ["r²SCAN single point with electric field gradients (12 atoms, 288 k-points): 31 s on 4 vCPUs (Intel Xeon)."]}}